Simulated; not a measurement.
{"property": "adsorption energy", "adsorbate": "N2", "adsorbate_name": "nitrogen", "adsorbate_formula": "N2", "surface": "amorphous SiO₂ with 4.1 OH per nm²", "series": ["Adsorption of light diatomic gases on amorphous SiO₂ with 4.1 OH per nm², changing the molecule", "Adsorption of N2 on hydroxylated amorphous oxides, changing the oxide", "Adsorption of N2 on hydroxylated SiO₂, changing its form and face", "Adsorption of N2 on the metals, nitrides and oxides that meet in selective deposition, changing the surface", "Adsorption of N2 on amorphous SiO₂, changing how the surface is ended"], "definition": "The energy of the slab with one adsorbate, less those of the relaxed clean slab and the free adsorbate, so that a negative one means binding. It has no zero-point, thermal or spin–orbit term.", "method": "Plane-wave PAW DFT, with a dipole correction and Gaussian smearing of 0.01 eV, extrapolated to none. r²SCAN+rVV10 relaxed the slabs at a cutoff of 570 eV with the Γ point. rev-vdW-DF2, RPBE-D3, HSE06-D3 and ωB97M-V are self-consistent single points on those structures, at 510 eV (570 for ωB97M-V). D3 is the dftd3 library's, with zero damping for RPBE and Becke–Johnson damping for HSE06. The free adsorbate is in a box, at Γ. The DFT code's cutoffs are the middle of a smooth edge, and its single points have its search for lower electronic states. The slab's runs have no spin, and that with the adsorbate was tested for a magnetic state.", "slab": "The slab was cut from a glass that the learned potential PET-MAD-S 1.6 quenched from the melt, and that r²SCAN+rVV10 relaxed to zero stress. Its lower part is held, and the cut bonds there are capped with H or OH. That potential chose which silanols to condense, and annealed the top, and r²SCAN+rVV10 then chose among several forms. Its cell has 60 O, 29 Si and 12 H, and one adsorbate on one side, which is 0.69 per nm².", "search": "The learned potential PET-MAD with D3 proposed poses from 80 starts and 24 further moves. DFT took a few steps in 10 trials, and went on to relax 4. The search was for the whole molecule, and didn't look for its reactions, whose products may lie much lower. Starts were put in contact, so a barrier may lie between the gas and a structure here.", "known_errors": "Against 14 measured energies of small molecules on hydroxylated silica, r²SCAN+rVV10 failed our check. It missed them by 0.51 eV on average (95% of their mean), mostly binding too strongly, and changes between like cases by 0.30 eV (326%). The other methods' errors in the energies were 83% in rev-vdW-DF2, 78% in RPBE-D3, 101% in HSE06-D3 and 93% in ωB97M-V. All but one of those cases set a powder against the best site of a small patch of glass, which has deep hollows and strained Si. They leave out additions across a Si–O bond, by a rule made after the first results. On quartz, the one crystal, r²SCAN+rVV10's error was 5%. In 76 adsorptions of molecules on silicon and, less often, its oxide and nitride, mostly weak ones, the mean differences from our values corrected to CCSD(T) were 8% (0.05 eV) for r²SCAN+rVV10, 10% for rev-vdW-DF2, 12% for ωB97M-V, 15% for RPBE-D3 and 17% for HSE06-D3. In 70 random cases, two searches that were at least as thorough as this one differed by over 0.05 eV in five (by up to 1.2 eV, or about 50%), and in a sixth only one of them found a minimum with the molecule whole. So a lower structure is missed in a few per cent or more. In 25 cases, 1.3 to 2 times the area moved the energy by 0.02 eV on average (1%), and 0.19 at most. In 27 cases on nine crystalline faces, a slab half as thick again moved it by 0.01 eV on average (1%) and 0.08 at most, but on rutile TiO₂(110) the thickness moved it by up to 0.3 eV (12%). ", "notes": ["This is one patch of 1.5 nm² of one glass, whose sites differ from each other and from other patches'. It has strained small rings, and hollows about 5 Å deep.", "The energies here count from a higher, metastable form."], "adsorption_energy_eV": {"r²SCAN+rVV10": -0.23, "rev-vdW-DF2": -0.22, "RPBE-D3": -0.23, "HSE06-D3": -0.26, "ωB97M-V": -0.24}, "agreement": "The 5 functionals agree on the sign. They span 0.04 eV, or 17% of r²SCAN+rVV10's value.", "in_r²SCAN+rVV10": {"geometry": {"about": "A bond here is a distance within 0.4 Å of the sum of two covalent radii, or 0.3 Å with H.", "binding": "No atom of it is within bonding distance of the surface. It accepts 1 hydrogen bond.", "hydrogen_bonds_ang": [{"surface O–H···N": 2.13}], "height_of_its_lowest_N_over_the_outermost_O_ang": -0.76, "its_most_changed_bonds_free_and_adsorbed_ang": {"N–N": [[1.092, 1.092]]}, "largest_move_in_the_slab_but_for_H_ang": {"O": 0.04}, "shortest_distance_to_its_periodic_images_ang": 11.23}, "parts_of_the_energy_eV": {"straining_the_slab": 0.0, "straining_the_adsorbate": 0.0, "joining_the_two_in_those_shapes": -0.23}, "rVV10's_term_within_the_whole_eV": -0.11, "bader_charges_e": {"net_on_the_adsorbate's_atoms": 0.01, "at_its_closest_bonds_before_and_after": {"surface H (which had bonds to 1 O)": [0.62, 0.64], "adsorbate N": [0.0, -0.05]}}, "dipole_of_the_free_adsorbate_debye": 0.0, "shift_of_the_vacuum_level_on_adsorption_eV": 0.0, "vibrations": {"about": "Harmonic and unscaled. The slab is fixed. Modes against the surface are rough, and those under 100 cm⁻¹ aren't listed.", "free_per_cm": [2430], "adsorbed_per_cm": [2434, 119, 103], "change_of_zero_point_energy_on_adsorption_eV": 0.03}, "other_relaxed_structures": [{"binding": "No atom of it is within bonding distance of the surface, and it has no ordinary hydrogen bond.", "energy_from_the_same_zero_eV": -0.19}], "structure": {"about": "In Å, from the slab's nearest atom, with z along the outward normal.", "cell_ang": [[12.048, 0.0, 0.0], [-0.184, 12.041, 0.0], [0.0, 0.0, 28.0]], "adsorbate": ["N 2.27 -2.25 -0.41", "N 1.57 -1.42 -0.26"], "nearest_atoms_of_the_slab": ["H 0.00 0.00 0.00", "O -0.72 0.64 -0.01", "O -0.60 -3.72 -0.06", "O 1.91 -0.09 -3.19", "O 2.16 -2.74 -3.61", "O 3.16 -5.08 -2.56", "O -1.10 -2.83 -2.42", "H -0.77 -4.23 0.73", "Si 1.51 -1.35 -4.17", "Si 2.23 -4.38 -3.69"]}}, "orbital_levels_from_the_vacuum_eV": {"about": "A thin slab's edges differ from a thick crystal's, and may be those of either face. An empty level within 1.2 eV of the vacuum is left out.", "r²SCAN+rVV10": {"clean_slab_over_the_whole_zone": {"highest_filled": -8.15, "lowest_empty": -1.94}, "free_adsorbate": {"highest_filled": -10.7, "lowest_empty": -1.54}, "with_the_adsorbate_on_the_mesh": {"highest_filled": -8.17, "lowest_empty": -2.19, "shares_of_those_on_the_adsorbate": [0.0, 0.94]}}, "HSE06": {"clean_slab_over_the_whole_zone": {"highest_filled": -9.09, "lowest_empty": -1.75}, "free_adsorbate": {"highest_filled": -11.78}, "with_the_adsorbate_on_the_mesh": {"highest_filled": -9.11, "lowest_empty": -1.68, "shares_of_those_on_the_adsorbate": [0.0, 0.02]}}}, "runs_below": "They are those on the slab with its adsorbate, and any that ran out of memory. The references' had like inputs, and are left out with their warnings. The first steps were stopped after six on purpose, which the DFT code can call a failure.", "run_times": ["search for poses with the learned potential PET-MAD-S 1.6.0 and D3 (103 atoms): 1,236 s on 16 vCPUs (AMD EPYC).", "r²SCAN+rVV10 first steps from several poses in the DFT code, 3 runs (103 atoms): 207 to 275 s each on 8 vCPUs (AMD EPYC).", "r²SCAN+rVV10 relaxation, 4 runs (103 atoms): 72 to 182 s each on 8 vCPUs (AMD EPYC).", "r²SCAN+rVV10 forces at displaced structures, for vibrations, in the DFT code (103 atoms): 279 s on 8 vCPUs (AMD EPYC).", "r²SCAN+rVV10 single point, 2 runs (103 atoms): 90 to 176 s each on 8 vCPUs (AMD EPYC).", "rev-vdW-DF2 and RPBE single points (103 atoms): 45 s on 8 vCPUs (AMD EPYC).", "HSE06 single point (103 atoms): 15 s on one H200.", "ωB97M-V single point (103 atoms): 21 s on one H200."]}